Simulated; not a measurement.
{"formula": "Ba3Al2P4", "space_group": "Pnma", "property": "shifts of the vibrations at Γ with pressure", "method": {"name": "harmonic modes at Γ, from force constants by displacements in r²SCAN+rVV10, in cells with 2% less and more volume, with the shape and atoms relaxed", "program": "The DFT code, with our own scripts for the modes and their slopes", "known_error": "In our tests on 14 insulators without moments, half of 62 measured slopes, all under 10 cm⁻¹ per GPa, were met within 0.4, and nine in ten within 1.1."}, "notes": ["A Grüneisen parameter is −d ln ν/d ln V, and a slope is that times the frequency over the bulk modulus, both at zero pressure and 0 K.", "Under 50 cm⁻¹ neither a Grüneisen parameter nor a slope counts as a value, since a small error in the forces can change them much.", "In our tests, two codes' Grüneisen parameters differed by up to 0.15 for lines above 170 cm⁻¹, and mostly by up to 0.4 for those from 90 to 150, and none under 90 was compared. For a line near 90 cm⁻¹ that pressure softens fast, they were −5.9 and −4.4.", "Polar modes are taken at their transverse frequencies.", "The remaining notes are on the crystal's structure and ground state.", "The gap in r²SCAN+rVV10 is typically 20 to 30% too narrow, by our tests."], "structure": {"cell": {"a": 7.264, "b": 11.532, "c": 11.602}, "sites": [["Ba", "4c", 0.0963, 0.25, 0.2341], ["Ba", "8d", 0.0784, 0.0772, 0.8614], ["Al", "8d", 0.0582, 0.125, 0.536], ["P", "4c", 0.3074, 0.25, 0.4721], ["P", "4c", 0.4096, 0.25, 0.8308], ["P", "8d", 0.1531, 0.5568, 0.6128]], "relaxed_in": "r²SCAN+rVV10", "starting_structure": "a calculated one from the Materials Project"}, "values": {"highest_mode_slope_cm-1_per_GPa": 9.4, "highest_mode_gruneisen_parameter": 1.01, "least_gruneisen_parameter_of_modes_from_50_cm-1": 0.29, "modes": [{"frequency_cm-1": 46, "symmetry": "B1g", "allowed_in": "Raman", "gruneisen_parameter": null, "slope_cm-1_per_GPa": null, "kinetic_energy_and_motion": "Ba 96%"}, {"frequency_cm-1": 49, "symmetry": "Ag", "allowed_in": "Raman", "gruneisen_parameter": null, "slope_cm-1_per_GPa": null, "kinetic_energy_and_motion": "Ba 92%"}, {"frequency_cm-1": 57, "symmetry": "B3g", "allowed_in": "Raman", "gruneisen_parameter": 1.8, "slope_cm-1_per_GPa": 2.1, "kinetic_energy_and_motion": "Ba 97%"}, {"frequency_cm-1": 58, "symmetry": "Au", "allowed_in": "neither Raman nor infrared", "gruneisen_parameter": 1.7, "slope_cm-1_per_GPa": 2.0, "kinetic_energy_and_motion": "Ba 93%"}, {"frequency_cm-1": 58, "symmetry": "B2u", "allowed_in": "infrared", "gruneisen_parameter": 3.0, "slope_cm-1_per_GPa": 3.7, "kinetic_energy_and_motion": "Ba 86%"}, {"frequency_cm-1": 58, "symmetry": "Ag", "allowed_in": "Raman", "gruneisen_parameter": 2.7, "slope_cm-1_per_GPa": 3.3, "kinetic_energy_and_motion": "Ba 97%"}, {"frequency_cm-1": 60, "symmetry": "B3u", "allowed_in": "infrared", "gruneisen_parameter": 2.8, "slope_cm-1_per_GPa": 3.6, "kinetic_energy_and_motion": "Ba 98%"}, {"frequency_cm-1": 62, "symmetry": "Au", "allowed_in": "neither Raman nor infrared", "gruneisen_parameter": 2.5, "slope_cm-1_per_GPa": 3.2, "kinetic_energy_and_motion": "Ba 96%"}, {"frequency_cm-1": 62, "symmetry": "Au", "allowed_in": "neither Raman nor infrared", "gruneisen_parameter": 2.1, "slope_cm-1_per_GPa": 2.8, "kinetic_energy_and_motion": "Ba 89%"}, {"frequency_cm-1": 65, "symmetry": "B3g", "allowed_in": "Raman", "gruneisen_parameter": 1.8, "slope_cm-1_per_GPa": 2.5, "kinetic_energy_and_motion": "Ba 97%"}, {"frequency_cm-1": 66, "symmetry": "B2g", "allowed_in": "Raman", "gruneisen_parameter": 1.2, "slope_cm-1_per_GPa": 1.7, "kinetic_energy_and_motion": "Ba 87%"}, {"frequency_cm-1": 66, "symmetry": "B1g", "allowed_in": "Raman", "gruneisen_parameter": 2.1, "slope_cm-1_per_GPa": 2.9, "kinetic_energy_and_motion": "Ba 97%"}, {"frequency_cm-1": 69, "symmetry": "B2u", "allowed_in": "infrared", "gruneisen_parameter": 1.6, "slope_cm-1_per_GPa": 2.4, "kinetic_energy_and_motion": "Ba 97%"}, {"frequency_cm-1": 70, "symmetry": "B1u", "allowed_in": "infrared", "gruneisen_parameter": 0.8, "slope_cm-1_per_GPa": 1.2, "kinetic_energy_and_motion": "Ba 95%"}, {"frequency_cm-1": 73, "symmetry": "B1u", "allowed_in": "infrared", "gruneisen_parameter": 0.6, "slope_cm-1_per_GPa": 1.0, "kinetic_energy_and_motion": "Ba 83%"}, {"frequency_cm-1": 73, "symmetry": "B2g", "allowed_in": "Raman", "gruneisen_parameter": 1.4, "slope_cm-1_per_GPa": 2.2, "kinetic_energy_and_motion": "Ba 95%"}, {"frequency_cm-1": 76, "symmetry": "B3u", "allowed_in": "infrared", "gruneisen_parameter": 1.6, "slope_cm-1_per_GPa": 2.5, "kinetic_energy_and_motion": "Ba 93%"}, {"frequency_cm-1": 79, "symmetry": "B3g", "allowed_in": "Raman", "gruneisen_parameter": 1.8, "slope_cm-1_per_GPa": 3.1, "kinetic_energy_and_motion": "Ba 99%"}, {"frequency_cm-1": 80, "symmetry": "Ag", "allowed_in": "Raman", "gruneisen_parameter": 1.7, "slope_cm-1_per_GPa": 2.9, "kinetic_energy_and_motion": "Ba 94%"}, {"frequency_cm-1": 82, "symmetry": "B3u", "allowed_in": "infrared", "gruneisen_parameter": 1.8, "slope_cm-1_per_GPa": 3.2, "kinetic_energy_and_motion": "Ba 96%"}, {"frequency_cm-1": 82, "symmetry": "Au", "allowed_in": "neither Raman nor infrared", "gruneisen_parameter": 0.3, "slope_cm-1_per_GPa": 0.5, "kinetic_energy_and_motion": "Ba 72%, P 19%"}, {"frequency_cm-1": 87, "symmetry": "B1g", "allowed_in": "Raman", "gruneisen_parameter": 1.3, "slope_cm-1_per_GPa": 2.4, "kinetic_energy_and_motion": "Ba 96%"}, {"frequency_cm-1": 87, "symmetry": "B2g", "allowed_in": "Raman", "gruneisen_parameter": 0.8, "slope_cm-1_per_GPa": 1.5, "kinetic_energy_and_motion": "Ba 90%"}, {"frequency_cm-1": 88, "symmetry": "B2u", "allowed_in": "infrared", "gruneisen_parameter": 0.8, "slope_cm-1_per_GPa": 1.5, "kinetic_energy_and_motion": "Ba 83%"}, {"frequency_cm-1": 89, "symmetry": "Ag", "allowed_in": "Raman", "gruneisen_parameter": 0.9, "slope_cm-1_per_GPa": 1.7, "kinetic_energy_and_motion": "Ba 98%"}, {"frequency_cm-1": 90, "symmetry": "B1u", "allowed_in": "infrared", "gruneisen_parameter": 1.0, "slope_cm-1_per_GPa": 1.9, "kinetic_energy_and_motion": "Ba 89%"}, {"frequency_cm-1": 95, "symmetry": "B3g", "allowed_in": "Raman", "gruneisen_parameter": 1.6, "slope_cm-1_per_GPa": 3.3, "kinetic_energy_and_motion": "Ba 98%"}, {"frequency_cm-1": 96, "symmetry": "B1g", "allowed_in": "Raman", "gruneisen_parameter": 1.3, "slope_cm-1_per_GPa": 2.7, "kinetic_energy_and_motion": "Ba 98%"}, {"frequency_cm-1": 97, "symmetry": "Ag", "allowed_in": "Raman", "gruneisen_parameter": 0.6, "slope_cm-1_per_GPa": 1.3, "kinetic_energy_and_motion": "Ba 89%"}, {"frequency_cm-1": 98, "symmetry": "B2u", "allowed_in": "infrared", "gruneisen_parameter": 2.6, "slope_cm-1_per_GPa": 5.5, "kinetic_energy_and_motion": "P 49%, Ba 34%, Al 17%"}, {"frequency_cm-1": 100, "symmetry": "B3u", "allowed_in": "infrared", "gruneisen_parameter": 0.8, "slope_cm-1_per_GPa": 1.6, "kinetic_energy_and_motion": "Ba 95%"}, {"frequency_cm-1": 103, "symmetry": "Au", "allowed_in": "neither Raman nor infrared", "gruneisen_parameter": 2.2, "slope_cm-1_per_GPa": 4.9, "kinetic_energy_and_motion": "P 44%, Ba 37%, Al 20%"}, {"frequency_cm-1": 104, "symmetry": "B2g", "allowed_in": "Raman", "gruneisen_parameter": 1.0, "slope_cm-1_per_GPa": 2.2, "kinetic_energy_and_motion": "Ba 92%"}, {"frequency_cm-1": 107, "symmetry": "B2g", "allowed_in": "Raman", "gruneisen_parameter": 0.3, "slope_cm-1_per_GPa": 0.6, "kinetic_energy_and_motion": "Ba 89%"}, {"frequency_cm-1": 113, "symmetry": "B1u", "allowed_in": "infrared", "gruneisen_parameter": 0.5, "slope_cm-1_per_GPa": 1.3, "kinetic_energy_and_motion": "Ba 90%"}, {"frequency_cm-1": 130, "symmetry": "B3u", "allowed_in": "infrared", "gruneisen_parameter": 2.1, "slope_cm-1_per_GPa": 5.9, "kinetic_energy_and_motion": "P 55%, Ba 31%"}, {"frequency_cm-1": 134, "symmetry": "Au", "allowed_in": "neither Raman nor infrared", "gruneisen_parameter": 1.9, "slope_cm-1_per_GPa": 5.5, "kinetic_energy_and_motion": "P 74%, Al 17%"}, {"frequency_cm-1": 135, "symmetry": "B1u", "allowed_in": "infrared", "gruneisen_parameter": 2.1, "slope_cm-1_per_GPa": 6.1, "kinetic_energy_and_motion": "P 64%, Ba 22%"}, {"frequency_cm-1": 136, "symmetry": "B2u", "allowed_in": "infrared", "gruneisen_parameter": 1.8, "slope_cm-1_per_GPa": 5.1, "kinetic_energy_and_motion": "P 72%, Al 18%"}, {"frequency_cm-1": 140, "symmetry": "B1u", "allowed_in": "infrared", "gruneisen_parameter": 1.5, "slope_cm-1_per_GPa": 4.3, "kinetic_energy_and_motion": "P 51%, Ba 27%, Al 23%"}, {"frequency_cm-1": 145, "symmetry": "B3u", "allowed_in": "infrared", "gruneisen_parameter": 1.1, "slope_cm-1_per_GPa": 3.5, "kinetic_energy_and_motion": "P 60%, Al 32%"}, {"frequency_cm-1": 145, "symmetry": "Ag", "allowed_in": "Raman", "gruneisen_parameter": 1.9, "slope_cm-1_per_GPa": 6.0, "kinetic_energy_and_motion": "P 94%"}, {"frequency_cm-1": 150, "symmetry": "B1g", "allowed_in": "Raman", "gruneisen_parameter": 1.8, "slope_cm-1_per_GPa": 5.6, "kinetic_energy_and_motion": "P 91%"}, {"frequency_cm-1": 151, "symmetry": "B3g", "allowed_in": "Raman", "gruneisen_parameter": 1.5, "slope_cm-1_per_GPa": 4.8, "kinetic_energy_and_motion": "P 85%"}, {"frequency_cm-1": 155, "symmetry": "B2g", "allowed_in": "Raman", "gruneisen_parameter": 1.8, "slope_cm-1_per_GPa": 6.0, "kinetic_energy_and_motion": "P 91%"}, {"frequency_cm-1": 156, "symmetry": "B1g", "allowed_in": "Raman", "gruneisen_parameter": 0.7, "slope_cm-1_per_GPa": 2.3, "kinetic_energy_and_motion": "P 75%, Al 21%"}, {"frequency_cm-1": 158, "symmetry": "Ag", "allowed_in": "Raman", "gruneisen_parameter": 1.1, "slope_cm-1_per_GPa": 3.7, "kinetic_energy_and_motion": "P 64%, Al 27%"}, {"frequency_cm-1": 161, "symmetry": "B2u", "allowed_in": "infrared", "gruneisen_parameter": 1.2, "slope_cm-1_per_GPa": 4.1, "kinetic_energy_and_motion": "P 52%, Al 31%, Ba 17%"}, {"frequency_cm-1": 162, "symmetry": "B2g", "allowed_in": "Raman", "gruneisen_parameter": 1.1, "slope_cm-1_per_GPa": 3.8, "kinetic_energy_and_motion": "P 58%, Al 27%"}, {"frequency_cm-1": 162, "symmetry": "Au", "allowed_in": "neither Raman nor infrared", "gruneisen_parameter": 0.9, "slope_cm-1_per_GPa": 3.1, "kinetic_energy_and_motion": "P 57%, Al 39%"}, {"frequency_cm-1": 164, "symmetry": "B3g", "allowed_in": "Raman", "gruneisen_parameter": 0.8, "slope_cm-1_per_GPa": 2.9, "kinetic_energy_and_motion": "P 78%, Al 18%"}, {"frequency_cm-1": 176, "symmetry": "Ag", "allowed_in": "Raman", "gruneisen_parameter": 0.78, "slope_cm-1_per_GPa": 2.9, "kinetic_energy_and_motion": "P 56%, Al 34%"}, {"frequency_cm-1": 177, "symmetry": "B1g", "allowed_in": "Raman", "gruneisen_parameter": 0.29, "slope_cm-1_per_GPa": 1.1, "kinetic_energy_and_motion": "P 53%, Al 46%"}, {"frequency_cm-1": 178, "symmetry": "B3g", "allowed_in": "Raman", "gruneisen_parameter": 0.31, "slope_cm-1_per_GPa": 1.2, "kinetic_energy_and_motion": "P 54%, Al 45%"}, {"frequency_cm-1": 183, "symmetry": "B2g", "allowed_in": "Raman", "gruneisen_parameter": 0.82, "slope_cm-1_per_GPa": 3.2, "kinetic_energy_and_motion": "P 55%, Al 33%"}, {"frequency_cm-1": 194, "symmetry": "B3u", "allowed_in": "infrared", "gruneisen_parameter": 0.98, "slope_cm-1_per_GPa": 4.0, "kinetic_energy_and_motion": "P 86%"}, {"frequency_cm-1": 195, "symmetry": "B1u", "allowed_in": "infrared", "gruneisen_parameter": 1.36, "slope_cm-1_per_GPa": 5.6, "kinetic_energy_and_motion": "P 68%, Al 24%"}, {"frequency_cm-1": 199, "symmetry": "B3g", "allowed_in": "Raman", "gruneisen_parameter": 0.51, "slope_cm-1_per_GPa": 2.1, "kinetic_energy_and_motion": "P 55%, Al 44%"}, {"frequency_cm-1": 204, "symmetry": "B1g", "allowed_in": "Raman", "gruneisen_parameter": 0.49, "slope_cm-1_per_GPa": 2.1, "kinetic_energy_and_motion": "P 49%, Al 48%"}, {"frequency_cm-1": 205, "symmetry": "Ag", "allowed_in": "Raman", "gruneisen_parameter": 1.0, "slope_cm-1_per_GPa": 4.4, "kinetic_energy_and_motion": "P 94%"}, {"frequency_cm-1": 206, "symmetry": "B1u", "allowed_in": "infrared", "gruneisen_parameter": 1.06, "slope_cm-1_per_GPa": 4.6, "kinetic_energy_and_motion": "P 81%"}, {"frequency_cm-1": 207, "symmetry": "B3u", "allowed_in": "infrared", "gruneisen_parameter": 1.19, "slope_cm-1_per_GPa": 5.2, "kinetic_energy_and_motion": "P 65%, Al 35%"}, {"frequency_cm-1": 212, "symmetry": "Au", "allowed_in": "neither Raman nor infrared", "gruneisen_parameter": 0.59, "slope_cm-1_per_GPa": 2.6, "kinetic_energy_and_motion": "P 83%, Al 17%"}, {"frequency_cm-1": 216, "symmetry": "B3u", "allowed_in": "infrared", "gruneisen_parameter": 0.89, "slope_cm-1_per_GPa": 4.1, "kinetic_energy_and_motion": "P 90%"}, {"frequency_cm-1": 216, "symmetry": "B2u", "allowed_in": "infrared", "gruneisen_parameter": 0.63, "slope_cm-1_per_GPa": 2.9, "kinetic_energy_and_motion": "P 82%, Al 17%"}, {"frequency_cm-1": 221, "symmetry": "B1u", "allowed_in": "infrared", "gruneisen_parameter": 0.86, "slope_cm-1_per_GPa": 4.0, "kinetic_energy_and_motion": "P 92%"}, {"frequency_cm-1": 224, "symmetry": "B2g", "allowed_in": "Raman", "gruneisen_parameter": 0.9, "slope_cm-1_per_GPa": 4.3, "kinetic_energy_and_motion": "P 90%"}, {"frequency_cm-1": 229, "symmetry": "B3u", "allowed_in": "infrared", "gruneisen_parameter": 0.87, "slope_cm-1_per_GPa": 4.2, "kinetic_energy_and_motion": "P 96%"}, {"frequency_cm-1": 235, "symmetry": "B1u", "allowed_in": "infrared", "gruneisen_parameter": 0.8, "slope_cm-1_per_GPa": 4.0, "kinetic_energy_and_motion": "P 91%"}, {"frequency_cm-1": 238, "symmetry": "B2g", "allowed_in": "Raman", "gruneisen_parameter": 0.61, "slope_cm-1_per_GPa": 3.1, "kinetic_energy_and_motion": "P 83%, Al 15%"}, {"frequency_cm-1": 243, "symmetry": "Ag", "allowed_in": "Raman", "gruneisen_parameter": 0.59, "slope_cm-1_per_GPa": 3.0, "kinetic_energy_and_motion": "P 83%, Al 16%"}, {"frequency_cm-1": 258, "symmetry": "B2g", "allowed_in": "Raman", "gruneisen_parameter": 0.64, "slope_cm-1_per_GPa": 3.5, "kinetic_energy_and_motion": "P 70%, Al 27%"}, {"frequency_cm-1": 259, "symmetry": "Ag", "allowed_in": "Raman", "gruneisen_parameter": 0.64, "slope_cm-1_per_GPa": 3.5, "kinetic_energy_and_motion": "P 72%, Al 26%"}, {"frequency_cm-1": 270, "symmetry": "Au", "allowed_in": "neither Raman nor infrared", "gruneisen_parameter": 0.82, "slope_cm-1_per_GPa": 4.7, "kinetic_energy_and_motion": "P 63%, Al 37%; stretches Al–P"}, {"frequency_cm-1": 272, "symmetry": "B2u", "allowed_in": "infrared", "gruneisen_parameter": 0.82, "slope_cm-1_per_GPa": 4.7, "kinetic_energy_and_motion": "P 54%, Al 46%; stretches Al–P"}, {"frequency_cm-1": 289, "symmetry": "B1g", "allowed_in": "Raman", "gruneisen_parameter": 0.87, "slope_cm-1_per_GPa": 5.3, "kinetic_energy_and_motion": "P 54%, Al 46%; stretches Al–P"}, {"frequency_cm-1": 293, "symmetry": "B3g", "allowed_in": "Raman", "gruneisen_parameter": 0.86, "slope_cm-1_per_GPa": 5.3, "kinetic_energy_and_motion": "P 53%, Al 46%; stretches Al–P"}, {"frequency_cm-1": 298, "symmetry": "B3g", "allowed_in": "Raman", "gruneisen_parameter": 0.95, "slope_cm-1_per_GPa": 6.0, "kinetic_energy_and_motion": "Al 51%, P 49%; stretches Al–P"}, {"frequency_cm-1": 301, "symmetry": "B1g", "allowed_in": "Raman", "gruneisen_parameter": 0.97, "slope_cm-1_per_GPa": 6.2, "kinetic_energy_and_motion": "Al 53%, P 46%; stretches Al–P"}, {"frequency_cm-1": 303, "symmetry": "Ag", "allowed_in": "Raman", "gruneisen_parameter": 0.89, "slope_cm-1_per_GPa": 5.7, "kinetic_energy_and_motion": "P 58%, Al 42%; stretches Al–P"}, {"frequency_cm-1": 304, "symmetry": "B2g", "allowed_in": "Raman", "gruneisen_parameter": 0.91, "slope_cm-1_per_GPa": 5.8, "kinetic_energy_and_motion": "P 56%, Al 44%; stretches Al–P"}, {"frequency_cm-1": 305, "symmetry": "Au", "allowed_in": "neither Raman nor infrared", "gruneisen_parameter": 0.81, "slope_cm-1_per_GPa": 5.2, "kinetic_energy_and_motion": "P 52%, Al 48%; stretches Al–P"}, {"frequency_cm-1": 311, "symmetry": "B2u", "allowed_in": "infrared", "gruneisen_parameter": 0.79, "slope_cm-1_per_GPa": 5.2, "kinetic_energy_and_motion": "P 56%, Al 43%; stretches Al–P"}, {"frequency_cm-1": 312, "symmetry": "B1u", "allowed_in": "infrared", "gruneisen_parameter": 0.65, "slope_cm-1_per_GPa": 4.3, "kinetic_energy_and_motion": "P 88%; stretches Al–P"}, {"frequency_cm-1": 315, "symmetry": "B3u", "allowed_in": "infrared", "gruneisen_parameter": 0.66, "slope_cm-1_per_GPa": 4.4, "kinetic_energy_and_motion": "P 96%"}, {"frequency_cm-1": 337, "symmetry": "B2u", "allowed_in": "infrared", "gruneisen_parameter": 0.84, "slope_cm-1_per_GPa": 6.0, "kinetic_energy_and_motion": "P 51%, Al 49%; stretches Al–P"}, {"frequency_cm-1": 337, "symmetry": "Au", "allowed_in": "neither Raman nor infrared", "gruneisen_parameter": 0.84, "slope_cm-1_per_GPa": 6.0, "kinetic_energy_and_motion": "Al 51%, P 49%; stretches Al–P"}, {"frequency_cm-1": 337, "symmetry": "B3g", "allowed_in": "Raman", "gruneisen_parameter": 0.94, "slope_cm-1_per_GPa": 6.7, "kinetic_energy_and_motion": "P 78%, Al 22%; stretches Al–P"}, {"frequency_cm-1": 338, "symmetry": "B2g", "allowed_in": "Raman", "gruneisen_parameter": 0.94, "slope_cm-1_per_GPa": 6.8, "kinetic_energy_and_motion": "P 85%; stretches Al–P"}, {"frequency_cm-1": 340, "symmetry": "Ag", "allowed_in": "Raman", "gruneisen_parameter": 0.91, "slope_cm-1_per_GPa": 6.5, "kinetic_energy_and_motion": "P 86%; stretches Al–P"}, {"frequency_cm-1": 343, "symmetry": "B1g", "allowed_in": "Raman", "gruneisen_parameter": 1.07, "slope_cm-1_per_GPa": 7.8, "kinetic_energy_and_motion": "P 81%, Al 18%; stretches Al–P"}, {"frequency_cm-1": 355, "symmetry": "B1u", "allowed_in": "infrared", "gruneisen_parameter": 0.75, "slope_cm-1_per_GPa": 5.6, "kinetic_energy_and_motion": "Al 58%, P 42%; stretches Al–P"}, {"frequency_cm-1": 360, "symmetry": "B3u", "allowed_in": "infrared", "gruneisen_parameter": 0.77, "slope_cm-1_per_GPa": 5.9, "kinetic_energy_and_motion": "Al 61%, P 39%; stretches Al–P"}, {"frequency_cm-1": 379, "symmetry": "Ag", "allowed_in": "Raman", "gruneisen_parameter": 0.89, "slope_cm-1_per_GPa": 7.1, "kinetic_energy_and_motion": "Al 61%, P 39%; stretches Al–P"}, {"frequency_cm-1": 382, "symmetry": "Au", "allowed_in": "neither Raman nor infrared", "gruneisen_parameter": 1.05, "slope_cm-1_per_GPa": 8.5, "kinetic_energy_and_motion": "Al 57%, P 43%; stretches Al–P"}, {"frequency_cm-1": 383, "symmetry": "B2u", "allowed_in": "infrared", "gruneisen_parameter": 0.95, "slope_cm-1_per_GPa": 7.7, "kinetic_energy_and_motion": "Al 58%, P 42%; stretches Al–P"}, {"frequency_cm-1": 384, "symmetry": "B2g", "allowed_in": "Raman", "gruneisen_parameter": 0.87, "slope_cm-1_per_GPa": 7.0, "kinetic_energy_and_motion": "Al 58%, P 42%; stretches Al–P"}, {"frequency_cm-1": 385, "symmetry": "B3g", "allowed_in": "Raman", "gruneisen_parameter": 1.03, "slope_cm-1_per_GPa": 8.4, "kinetic_energy_and_motion": "Al 61%, P 39%; stretches Al–P"}, {"frequency_cm-1": 392, "symmetry": "B1u", "allowed_in": "infrared", "gruneisen_parameter": 0.8, "slope_cm-1_per_GPa": 6.6, "kinetic_energy_and_motion": "Al 59%, P 40%; stretches Al–P"}, {"frequency_cm-1": 395, "symmetry": "B1g", "allowed_in": "Raman", "gruneisen_parameter": 0.81, "slope_cm-1_per_GPa": 6.8, "kinetic_energy_and_motion": "Al 60%, P 39%; stretches Al–P"}, {"frequency_cm-1": 412, "symmetry": "B3u", "allowed_in": "infrared", "gruneisen_parameter": 0.7, "slope_cm-1_per_GPa": 6.1, "kinetic_energy_and_motion": "Al 57%, P 43%; stretches Al–P"}, {"frequency_cm-1": 419, "symmetry": "B1u", "allowed_in": "infrared", "gruneisen_parameter": 1.07, "slope_cm-1_per_GPa": 9.5, "kinetic_energy_and_motion": "Al 68%, P 32%; stretches Al–P"}, {"frequency_cm-1": 425, "symmetry": "B2g", "allowed_in": "Raman", "gruneisen_parameter": 1.05, "slope_cm-1_per_GPa": 9.5, "kinetic_energy_and_motion": "Al 68%, P 32%; stretches Al–P"}, {"frequency_cm-1": 432, "symmetry": "Ag", "allowed_in": "Raman", "gruneisen_parameter": 1.04, "slope_cm-1_per_GPa": 9.5, "kinetic_energy_and_motion": "Al 68%, P 32%; stretches Al–P"}, {"frequency_cm-1": 438, "symmetry": "B3u", "allowed_in": "infrared", "gruneisen_parameter": 1.01, "slope_cm-1_per_GPa": 9.4, "kinetic_energy_and_motion": "Al 64%, P 35%; stretches Al–P"}], "bulk_modulus_GPa": 47, "percent_change_of_axes_for_1_percent_of_volume": {"a": 0.35, "b": 0.37, "c": 0.28}}, "ground_state": {"method": "r²SCAN+rVV10", "program": "dft", "energy_above_hull_meV_per_atom": 0, "magnetic_order": "none"}, "notes_on_the_results": {"notes": ["A separate calculation of its harmonic spectrum, by frozen waves, found no imaginary mode at its own wavevectors.", "The remaining notes are on the crystal's structure and ground state.", "An estimate puts this formula's other structure higher. It rests on a stored DFT result in the DFT code's r²SCAN, shifted by a fit to the scale of the DFT code's r²SCAN+rVV10. Only the shift depends on a structure that a learned potential relaxed."]}, "run_times": {"this_property": ["r²SCAN+rVV10 relaxation in a fixed cell, 6 runs (36 atoms, 54 k-points): from 25 s (1 step) to 54 s (4 steps) on 16 vCPUs (AMD EPYC), summing to 3.9 min.", "r²SCAN+rVV10 finite-difference Γ-point phonons with their ground state, 3 runs (36 atoms, 16 k-points): 3.8 to 5.2 min each on 16 vCPUs (AMD EPYC), summing to 14 min.", "Together these used 4.8 vCPU-hours."]}}